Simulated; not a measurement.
{"formula": "Rb3Ti3P7S25", "space_group": "P6_3", "property": "relaxed structure and formation energy", "method": {"name": "r²SCAN+rVV10", "program": "dft"}, "notes": ["The hull is built from a list of measured and predicted phases of these elements, in the same method. Most of those were relaxed by a learned potential and then loosely by DFT, which in a few left the potential's cell as it was.", "In our tests the cohesive energies of 22 transition metals missed by 0.4 eV per atom on average, and a compound carries its elements' errors in proportion.", "A label such as P1 counts that element's sites, in the structure's order.", "Our list of phases has no other structure of this formula, so none was compared.", "The gap in r²SCAN+rVV10 is typically 20 to 30% too narrow, by our tests."], "values": {"formation_energy_eV_per_atom": -0.796, "energy_above_hull_meV_per_atom": 0, "cohesive_energy_eV_per_atom": 3.93, "band_gap_eV": 1.52, "gap_is_direct": true, "least_direct_gap_eV": 1.52, "density_g_per_cm3": 2.38, "volume_Å3_per_atom": 26.04, "magnetic_order": "none", "dimensions_of_bonding": 3, "is_polar": true, "nearest_neighbours_Å": {"P–S": 1.95, "Ti–S": 2.39, "Rb–S": 3.4}, "neighbours": {"Rb": "10 S at 3.40 to 4.08 Å [1 more S at 4.23 Å]", "Ti": "6 S at 2.39 to 2.48 Å [TiS₆ octahedron, angles 81 to 104°]", "P1 and P3": "4 S at 1.95 to 2.19 Å", "P2": "4 S (2 at 2.03, 1 at 2.04 and 1 at 2.05 Å)", "S1 and S6": "1 P at 1.95 to 1.96 Å and 3 Rb at 3.43 to 3.74 Å", "S2 and S3": "1 P at 2.03 to 2.04 Å and 1 Ti at 2.39 to 2.40 Å (P–S–Ti 86 to 88°)", "S4 and S8": "1 P at 2.04 to 2.05 Å, 1 Ti at 2.42 to 2.48 Å (P–S–Ti 87°) and 1 Rb at 3.40 to 3.44 Å", "S5 and S7": "1 P at 2.03 to 2.04 Å, 1 Ti at 2.42 to 2.48 Å (P–S–Ti 86 to 87°) and 1 Rb at 3.81 to 4.08 Å", "S9": "2 P at 2.11 and 2.19 Å (108° apart) and 2 Rb at 3.83 and 3.91 Å"}, "shortest_distances_of_other_pairs_Å": {"Rb–P": 4.0}, "lowest_mixture_of_other_formulas": [{"formula": "Rb3Ti2P5S18", "space_group": "C2/c", "share_of_atoms": 0.526, "formation_energy_eV_per_atom": -0.852, "structure_is_by_analogy": true}, {"formula": "RbTiP2S8", "space_group": "Cc", "share_of_atoms": 0.271, "formation_energy_eV_per_atom": -0.813, "structure_is_by_analogy": true}, {"formula": "TiP2S6", "space_group": "Fdd2", "share_of_atoms": 0.169, "formation_energy_eV_per_atom": -0.687, "structure_is_from": "the Materials Project"}, {"formula": "P2S7", "space_group": "P-1", "share_of_atoms": 0.034, "formation_energy_eV_per_atom": -0.174, "structure_is_from": "the Materials Project"}], "energy_above_that_mixture_meV_per_atom": -5}, "structure": {"cell": {"a": 18.299, "c": 6.825}, "sites": [["Rb", "6c", 0.1222, 0.5161, 0], ["Ti", "6c", 0.082, 0.7734, 0.6086], ["P", "2b", "1/3", "2/3", 0.5024], ["P", "6c", 0.0632, 0.2588, 0.3896], ["P", "6c", 0.1308, 0.6374, 0.5053], ["S", "2b", "1/3", "2/3", 0.7875], ["S", "6c", 0.0629, 0.8198, 0.9222], ["S", "6c", 0.0673, 0.8704, 0.3979], ["S", "6c", 0.07, 0.3163, 0.1271], ["S", "6c", 0.0742, 0.6838, 0.3272], ["S", "6c", 0.085, 0.5151, 0.5074], ["S", "6c", 0.1181, 0.3471, 0.6039], ["S", "6c", 0.138, 0.6908, 0.772], ["S", "6c", 0.2542, 0.7028, 0.3604]], "relaxed_in": "r²SCAN+rVV10", "before_relaxation": {"source": "a calculated one from the Open Quantum Materials Database", "space_group": "P6_3", "cell": {"a": 18.486, "c": 6.955}, "sites": [["Rb", "6c", 0.1199, 0.5178, 0], ["Ti", "6c", 0.0829, 0.775, 0.5946], ["P", "2b", "1/3", "2/3", 0.5002], ["P", "6c", 0.0631, 0.2578, 0.3701], ["P", "6c", 0.1318, 0.6389, 0.5032], ["S", "2b", "1/3", "2/3", 0.7811], ["S", "6c", 0.0621, 0.8228, 0.9], ["S", "6c", 0.0671, 0.8677, 0.3773], ["S", "6c", 0.0681, 0.3145, 0.1116], ["S", "6c", 0.075, 0.6832, 0.3243], ["S", "6c", 0.0866, 0.5174, 0.5118], ["S", "6c", 0.1162, 0.3445, 0.5843], ["S", "6c", 0.1398, 0.6957, 0.7615], ["S", "6c", 0.2545, 0.7025, 0.3593]]}}, "notes_on_the_results": {"notes": ["DFT reaches this structure both by itself and after a learned potential has taken the relaxation's first steps. No distortion of lower symmetry was looked for, except any that an order of spins or orbitals brings, so the crystal may be unstable against one.", "Through its 6 S, Ti shares edges with 3 P. Through its 4 S, P1 shares corners with 3 P (P–S–P 108°). Through its 4 S, P2 shares edges with 2 Ti. Through its 4 S, P3 shares an edge with 1 Ti, and a corner with 1 P (P–S–P 108°). That count leaves out Rb.", "The formation energy is relative to bcc Rb, ω-Ti (lower in r²SCAN+rVV10 than its usual form), black P (measured enthalpies usually start from red P or else from white P, which lies higher) and orthorhombic S₈.", "The relaxed crystal is itself among the listed phases, one from OQMD.", "No moments survive from a start with parallel spins.", "The band gap is direct, at Γ."], "on_the_method": {"known_error": "On compounds with a large volume per atom in our tests, it missed measured formation enthalpies by 0.06 eV per atom and volumes by 1.7% on average. Its competing phases and elements may have used any of our builds. Put on one zero, their energies agreed within 0.13 meV per atom in nine of ten, but about one magnetic run in fifty ended in another state."}}, "run_times": {"relaxation_and_ground_state": ["The learned potential PET-MAD, first guess at the structure, which DFT may not use (76 atoms): 19 s on 4 vCPUs (Intel Xeon).", "r²SCAN+rVV10 single point, 3 runs (76 atoms): from 31 s (24 k-points) to 55 s (16 k-points, spin-polarised) on 16 vCPUs (AMD EPYC), summing to 2.3 min.", "r²SCAN+rVV10 relaxation, 2 runs (76 atoms): 56 s (12 k-points, 9 steps) and 88 s (16 k-points, 12 steps) on 16 vCPUs (AMD EPYC).", "r²SCAN+rVV10 single point with band energies, 2 runs (76 atoms, 16 k-points): 29 s (bands at 3 k-points) and 78 s (bands at 28 k-points) on 16 vCPUs (AMD EPYC).", "Together these used 1.8 vCPU-hours."]}}